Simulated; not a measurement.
{"formula": "Rb4CoSi2O7", "space_group": "P-1", "property": "band gap", "method": {"name": "HSE06, without phonons or spin–orbit coupling", "program": "dft", "known_error": "In our tests on 44 magnetic insulators of 3d metals, HSE06 missed the measured gap, mostly an edge of absorption, by 0.7 eV on average, and was usually too wide."}, "notes": ["The least direct gap is taken within one spin.", "Excitations within a partly filled d shell can absorb light far below this gap.", "Coordinates of k are in the reciprocal axes of the conventional cell.", "The remaining notes are on the crystal's structure and ground state.", "r²SCAN+U can choose the wrong magnetic order, or give one to a crystal that really has none."], "caution": "The crystal's structure or ground state is in some doubt; see the notes after the results.", "values": {"band_gap_eV": 3.69, "gap_type": "indirect", "valence_top_at": "zone-boundary point k = (0, 0, 0.5)", "conduction_bottom_at": "Γ", "least_direct_gap_eV": 3.89, "least_direct_gap_at": "Γ", "sizes_of_the_largest_moments_within_atomic_spheres_μB": {"Co": 2.56}}, "structure": {"cell": {"a": 6.336, "b": 7.066, "c": 7.141, "alpha": 113.85, "beta": 100.72, "gamma": 107.23}, "sites": [["Rb", "2i", 0.1824, 0.4273, 0.7806], ["Rb", "2i", 0.4238, 0.9543, 0.7179], ["Co", "1a", 0, 0, 0], ["Si", "2i", 0.2847, 0.4222, 0.2766], ["O", "1h", 0.5, 0.5, 0.5], ["O", "2i", 0.032, 0.2643, 0.2733], ["O", "2i", 0.2933, 0.6433, 0.2613], ["O", "2i", 0.3171, 0.232, 0.0673]], "relaxed_in": "r²SCAN+U (U = 2.3 eV on Co)", "starting_structure": "a calculated one from the Open Quantum Materials Database"}, "ground_state": {"method": "r²SCAN+U", "program": "dft", "energy_above_hull_meV_per_atom": 26, "band_gap_eV": 2.61, "magnetic_order": "ferromagnetic", "kind_of_order_is_decided_in_this_method": false}, "notes_on_the_results": {"notes": ["Both edges belong to the majority spin.", "The remaining notes are on the crystal's structure and ground state.", "The magnetic order is undecided, since the lowest states are too close to rank with confidence.", "The gap depends on the order: in r²SCAN+U and on the same k-points, another state, with opposed spins and no net moment, has a gap that is 0.08 eV wider."]}, "run_times": {"this_property": ["HSE06 single point with band energies (14 atoms, 36 k-points, bands at 6 k-points, spin-polarised): 59 s on 16 vCPUs (Intel Xeon)."]}}